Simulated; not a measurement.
{"formula": "Nd2Ti2O5S2", "space_group": "I4/mmm", "property": "point defect", "of": {"defect": "F on S's site"}, "method": {"name": "r²SCAN supercell at one k-point, searched from several starting structures in PBEsol, relaxed in VASP, given its energies by single points in our DFT code, corrected for its size, and set against HSE06's band edges", "program": "VASP 6.6.1 for the supercells' structures, with our DFT code for their energies, our DFT code for the band edges and the permittivity, and pydefect 0.10.1 for the correction", "known_error": "Twenty donors' levels were 0.15 eV from measured ones on average, but the seven deeper than 0.1 eV were 0.4 off and the worst 1.4; formation energies were 0.5 eV off for Schottky and Frenkel pairs, nearly all in halides, and a like calculation of neutral oxygen vacancies was 0.8 eV off. All those tests but the oxygen vacancies' had VASP's energies for the supercells, and not our DFT code's. The cells weren't relaxed again in our DFT code, which would usually change the energies only slightly."}, "notes": ["Charges from +1 to −1 were calculated, in a supercell of 99 atoms whose images lie 11.5 Å apart. There, at one mean-value k-point, away from Γ, VASP relaxed ten defect structures with PBEsol, and then, with r²SCAN, the best at each charge that the defect held. A relaxation stops, often at its first step in the second functional, once it is predicted to gain under 4 meV more in the first or 8 meV in the second, and that gain is counted. One that runs out of steps may have up to 50 meV left. The size correction (after Kumagai and Oba) uses a static permittivity of 24 to 117 by axis.", "Aligned by the mean electrostatic potential, HSE06's valence-band top lies 0.37 eV below r²SCAN's, and its conduction-band bottom 0.45 eV above r²SCAN's, whose gap is 1.20 eV with the supercell's settings. The 4f electrons of Nd are held in the core, so any band edge, level or trapping that they would bring is left out. Unless it is said below, a deep level stays put while those edges move, so its depth changes by that edge's shift.", "Only the nearest neighbours are listed, so longer bonds may be left out.", "The remaining notes are on the crystal's structure and ground state.", "Nd is calculated as trivalent, with its 4f electrons held in the core, so their moment and levels are left out. Its PAW file is pslibrary's, regenerated with an added f projector that was set by agreement with VASP.", "The gap in r²SCAN is typically 20 to 30% too narrow, by our tests."], "caution": "Some of these results are doubtful; see the notes after them.", "structure": {"cell": {"a": 3.847, "c": 23.306}, "sites": [["Nd", "4e", 0, 0, 0.3349], ["Ti", "4e", 0, 0, 0.0769], ["O", "2a", 0, 0, 0], ["O", "8g", 0, 0.5, 0.0958], ["S", "4e", 0, 0, 0.2032]], "relaxed_in": "r²SCAN", "starting_structure": "a measured one from the Crystallography Open Database"}, "values": {"host_band_gap_eV": 2.03, "stable_charges": [1, 0], "further_charges_may_be_stable": true, "transition_levels": [{"charges": "+1/0", "above_valence_band_eV": 2.02, "below_conduction_band_eV": 0.0, "kind": "shallow donor"}], "formation_energy_with_fermi_level_at_valence_band_top_eV": {"+1": -1.44, "0": 0.59}, "formation_energy_with_fermi_level_in_mid_gap_eV": -0.42, "growth_for_these_energies": {"favours_the_defect": "most", "chemical_potentials_from_elements_at_0_K_eV": {"F": -4.7, "S": -1.61}, "in_equilibrium_with": ["solid Nd₂Ti₄O₁₁ from the Materials Project", "solid Ti₄O₇ from the Materials Project", "solid NdSF from the Materials Project", "solid Nd₃Ti₃O₈S₂ (structure by analogy)"]}}, "ground_state": {"method": "r²SCAN", "program": "our DFT code", "energy_above_hull_meV_per_atom": 0, "magnetic_order_without_4f_moments": "none"}, "notes_on_the_results": {"notes": ["The formation energies and levels are from single points in our DFT code with r²SCAN, at the same k-point, on the structures that VASP relaxed: the perfect cell's and the defect's at a charge of +1. The elements' energies are our DFT code's too, as the chemical potentials are. The structures, the spins, the orbitals that decide which states count and the band masses are VASP's. So are r²SCAN's own gap and band edges above. Our DFT code holds the 4f electrons of Nd in the core too, with an f projector that was set by agreement with VASP.", "The level (+1/0) is shallow: no deeper state of its electron was found by a search that began in PBEsol, and a hydrogen-like model with a calculated band mass of 0.89 free-electron masses binds it by under 0.01 eV.", "At a charge of +1, it has 1 Ti at 2.49 Å, 4 Nd at 2.73 Å and 4 O at 2.75 Å, where S had 5 Nd at 2.86 to 3.07 Å, 1 Ti at 2.94 Å, 4 O at 3.16 Å and 4 S at 3.49 Å (of which 1 Nd is now 3.67 Å away and 4 S are now 3.72 Å away), and lies 0.5 Å off the site.", "At a charge of −1 the extra electrons spread widely from each of the search's usual starting structures that settled in PBEsol, whose conduction band lies too low. So four distorted starting structures were relaxed again at a k-point where that band lies 0.41 eV higher. None gave a settled structure with those electrons localised in the gap. A DX centre isn't ruled out.", "F₂ and O₂ are taken as no richer than at 1000 K and 1 bar, and all else is at 0 K. With the Fermi level less than 1.44 eV above the valence-band top its energy is below zero, so it would form until it had pushed the Fermi level back."]}, "run_times": {"this_property": ["Our DFT code, r²SCAN single point (11 atoms, 49 k-points): 8 s on 4 vCPUs (Intel Xeon).", "Our DFT code, HSE06 single point with band energies (11 atoms, 147 k-points, bands at 2 k-points): 2.1 min on 16 vCPUs (Intel Xeon).", "Our DFT code, r²SCAN single point with band energies (11 atoms, 144 k-points, bands at 4 k-points): 9 s on 4 vCPUs (Intel Xeon).", "Our DFT code, r²SCAN DFPT Γ-point phonons, permittivity and Born charges with their ground state (11 atoms, 128 k-points, 512-point k-mesh for the field's response in a reduced basis, 1,536-point k-mesh for the sum of the electric susceptibility): 11 min on 16 vCPUs (AMD EPYC).", "pydefect, finite-size charge corrections, 10 runs: 2 to 4 s each on 4 vCPUs, summing to 26 s.", "Our DFT code, r²SCAN single point, 2 runs (99 atoms, 1 k-point): 18 s and 20 s (charged cell) on 16 vCPUs (Intel Xeon).", "Its runs, timed or not, include those on the perfect crystal, and any on an element, but not those behind its hull of competing phases."]}}